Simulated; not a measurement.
{"material": "HfO2 with Sr on 3.12% of the cation sites and compensating vacancies on 1.56% of the O sites, as a (001) film at -3% biaxial strain", "series": ["Fluorite oxides with 1 Sr on cation sites and 1 anion vacancy, in a cell of 32 formula units, as a (001) film at -3% strain: the host changes", "HfO2 with 1 Sr on cation sites and 1 anion vacancy, in a cell of 32 formula units, as a (001) film: the strain changes", "HfO2 with 1 X on cation sites and 1 anion vacancy, in a cell of 32 formula units, as a (001) film at -3% strain: the element X changes"], "method": "Plane-wave PAW DFT in our DFT code, with static nuclei, in a neutral periodic cell of 32 formula units, Hf31SrO63. Structures were searched with the learned potential PET-MAD, which also proposed the steps, and relaxed on r²SCAN+rVV10's forces at the k-point (¼, ¼, ¼). Values in r²SCAN, PBEsol and LDA are each relaxed again in that functional, on its own lattice, and HSE06's are single points on the r²SCAN+rVV10 structures. Energies, gaps and charges are taken on four k-points that include Γ, after a search for lower electronic states, which also tries spin in the main method, and in the others if the gap is narrow. A gap is between the last filled and the first empty level there, a defect's included. The smooth cutoff is centred at 570 eV, or 510 eV in HSE06. The film is a bulk cell with no surfaces, whose plane is held at this strain from the same composition's stress-free polar phase (positive is tensile). It can stretch and shear out of that plane. The polar phase's long axis is a, its polar and spacer layers alternate along b, and its polar axis is c. Space groups are those of the pure oxides. Each phase was tested for a plateau by relaxing its atoms further, towards 0.001 eV/Å, and then its cell if they moved, and any fall of over 0.5 meV per formula unit was kept. The cations are in one fixed quasi-random arrangement. Coordinations are Hoppe's effective ones, with their weighted bond lengths. PET-MAD tried each compensating vacancy or guest anion on each site in turn, separately in each stress-free phase. The search for the tetragonal phase leans against forms in which Hf and Zr lose their eighth bond, and of two searches for a sevenfold phase, one that keeps it whole is preferred to one that half collapses. Each rival phase is clamped to the same plane, in the lowest of the orientations that fit it best. The polar phase has the film's named orientation, and is listed again in its own lowest one, which is the fair match for its rivals. Lattices are in the first one's axes. The orientations that are tried follow the pure phase's shape and symmetry, so with dopants or vacancies an untried one can lie lower. The other methods keep the main one's orientations, which needn't be their lowest, as the functionals differ in how far they favour a denser one. A phase that wasn't found may last in an orientation that fits less well. Two cells' levels are lined up by the mean electrostatic potential at their O atoms. There is no vibrational, surface or interface energy.", "known_errors": ["The checks against measurements give mean differences, for r²SCAN+rVV10 unless another method is named. Our marks were set beforehand. A value's is in brackets, and changes between compositions or stresses have to be within 50% of their size, with 80% going the right way.", "The polar phase's lattice constants, against measured ones of HfO2 with Ce, Y or Zr and of ZrO2: 0.6% off on 16 values (mark 1%). This met our marks.", "The HSE06 gap, against a film of Hf0.5Zr0.5O2: 6% too high on 1 value (mark 10%). This met our marks.", "The tetragonal phase's energy over the monoclinic's at 0 K, against the heats of that change in hot HfO2 and ZrO2: 28% too high on 2 values (mark 30%); the change is 98% off. This missed our marks.", "Whether the dopants with which one lab found a high remanent polarisation (Y, La, Sr, Ba, Nd, Sm and Er) favour polar over monoclinic HfO2, at 6.25%, more than those with a low one (Al, Ga, In, Mg, Co and Ni): 42 of 42 pairs go the right way. This met our marks. The order within either group wasn't tested.", "Which way HfO2's phases move with more Y, Sr, Ba, Mg or Ce, against experiment: 5 of 6 go the right way. This met our marks. The wrong one is Mg's.", "Other dopants weren't checked, nor the effects of vacancies or strain.", "VASP's r²SCAN+rVV10 differs by 6% on 23 energies (of 36 meV per formula unit on average).", "In undoped crystals, on 33 energies (of 47 meV per formula unit on average), the differences from the RPA are 6% for r²SCAN+rVV10, 33% for r²SCAN, 13% for PBEsol, 35% for LDA and 50% for HSE06.", "A doped cell's stress-free phases are searched twice, the second time harder. So a lower form may remain.", "Another quasi-random arrangement of the dopants changed 84 energies between phases by 24% on average, and 28 meV per formula unit at most."], "doubts": ["Some of these results are doubtful; see the notes after them."], "energy_over_the_polar_phase_meV_per_formula_unit": {"monoclinic (P2₁/c)": {"r²SCAN+rVV10": -22.4, "r²SCAN": -38.1, "PBEsol": -36.1, "LDA": -24.3, "HSE06": -42.4, "methods_agree_on_the_sign": "yes"}, "antipolar orthorhombic (Pbca)": {"r²SCAN+rVV10": -93.3, "r²SCAN": -88.2, "PBEsol": -86.5, "LDA": -91.2, "HSE06": -98.3, "methods_agree_on_the_sign": "yes"}, "tetragonal (P4₂/nmc)": {"r²SCAN+rVV10": 21.5, "LDA": 12.2, "HSE06": 9.4, "methods_agree_on_the_sign": "yes among these, but there is no value in r²SCAN and PBEsol"}, "non-polar orthorhombic (Pbcn)": {"r²SCAN+rVV10": 16.6, "r²SCAN": -25.2, "PBEsol": 15.3, "HSE06": -53.5, "methods_agree_on_the_sign": "no among these, but there is no value in LDA"}, "best-oriented polar": {"r²SCAN+rVV10": -63.5, "r²SCAN": -61.3, "PBEsol": -60.2, "LDA": -63.1, "HSE06": -72.3, "methods_agree_on_the_sign": "yes"}}, "lowest_of_these": {"r²SCAN+rVV10": "antipolar", "r²SCAN": "antipolar", "PBEsol": "antipolar", "LDA": "antipolar", "HSE06": "antipolar"}, "changes": {"from": "HfO2 with Sr on 3.12% of the cation sites and compensating vacancies on 1.56% of the O sites, as a (001) film at 0% biaxial strain", "the monoclinic (P2₁/c) phase's energy over that of the polar phase in the film's named orientation, in meV per formula unit": {"r²SCAN+rVV10": 3.2, "r²SCAN": 1.8, "PBEsol": 4.8, "LDA": 6.3, "HSE06": 2.5, "methods_agree_on_the_sign": "too close to tell"}, "the antipolar orthorhombic (Pbca) phase's energy over that of the polar phase in the film's named orientation, in meV per formula unit": {"r²SCAN+rVV10": -75.0, "r²SCAN": -72.5, "PBEsol": -71.4, "LDA": -75.2, "HSE06": -82.7, "methods_agree_on_the_sign": "yes"}, "the best-oriented polar phase's energy over that of the polar phase in the film's named orientation, in meV per formula unit": {"r²SCAN+rVV10": -63.5, "r²SCAN": -61.3, "PBEsol": -60.2, "LDA": -63.1, "HSE06": -72.3, "methods_agree_on_the_sign": "yes"}, "the polar phase's gap, in eV": {"r²SCAN+rVV10": 0.13, "r²SCAN": 0.12, "PBEsol": 0.07, "LDA": 0.07, "HSE06": 0.12, "methods_agree_on_the_sign": "yes"}, "the polar phase's last filled and first empty levels, in eV": {"HSE06": [0.08, 0.2]}}, "phases": {"polar orthorhombic (Pca2₁)": {"search": "PET-MAD relaxed 17 starts, of which 17 kept this phase, and r²SCAN+rVV10 refined 1.", "r²SCAN+rVV10": {"a_b_c_A": [5.086, 4.872, 5.172], "angles_deg": [90.0, 90.1, 90.0], "volume_per_cation_site_A3": 32.04, "by_element": {"Sr": {"coordination": 6.1, "bond_A": 2.414, "bader_charge_e": 1.58}, "Hf": {"coordination": 6.7, "bond_A": 2.105, "bader_charge_e": 2.71}, "O": {"coordination": 3.4, "bond_A": 2.104, "bader_charge_e": -1.36}}, "mean_anion_shifts_from_fluorite_A": {"tetragonal_along_a": 0.333, "polar_along_c": 0.304, "antipolar_along_c": 0.308}, "mean_stress_in_the_plane_GPa": -15.3, "rms_shift_from_the_pure_phase_A": 0.13}, "r²SCAN": {"a_b_c_A": [5.101, 4.884, 5.185], "angles_deg": [90.0, 90.1, 90.0]}, "PBEsol": {"a_b_c_A": [5.083, 4.872, 5.173], "angles_deg": [90.0, 90.2, 90.0]}, "LDA": {"a_b_c_A": [5.037, 4.833, 5.131], "angles_deg": [90.0, 90.2, 90.0]}, "gap_eV": {"r²SCAN+rVV10": 4.29, "r²SCAN": 4.33, "PBEsol": 3.76, "LDA": 3.71, "HSE06": 5.41}, "lowest_sites_found": [{"what": "anion vacancy", "bonded_sites": ["Hf", "Hf", "Sr"], "nearest_dopant_A": 2.0}]}, "monoclinic (P2₁/c)": {"search": "PET-MAD relaxed 20 starts, of which 20 kept this phase, and r²SCAN+rVV10 refined 3.", "r²SCAN+rVV10": {"a_b_c_A": [5.086, 4.872, 5.387], "angles_deg": [82.5, 90.0, 90.0], "volume_per_cation_site_A3": 33.08, "by_element": {"Sr": {"coordination": 5.4, "bond_A": 2.375, "bader_charge_e": 1.58}, "Hf": {"coordination": 6.5, "bond_A": 2.097, "bader_charge_e": 2.71}, "O": {"coordination": 3.3, "bond_A": 2.098, "bader_charge_e": -1.36}}, "mean_stress_in_the_plane_GPa": -14.2}, "r²SCAN": {"a_b_c_A": [5.101, 4.884, 5.417], "angles_deg": [82.4, 90.0, 90.0]}, "PBEsol": {"a_b_c_A": [5.083, 4.872, 5.4], "angles_deg": [82.2, 90.0, 90.0]}, "LDA": {"a_b_c_A": [5.037, 4.833, 5.347], "angles_deg": [82.2, 90.0, 90.0]}, "gap_eV": {"r²SCAN+rVV10": 4.41, "r²SCAN": 4.48, "PBEsol": 3.88, "LDA": 3.81, "HSE06": 5.51}, "last_filled_and_first_empty_levels'_shifts_from_the_polar_phase_eV": {"HSE06": [-0.09, 0.02]}, "lowest_sites_found": [{"what": "anion vacancy", "bonded_sites": ["Hf", "Hf", "Sr"], "nearest_dopant_A": 2.0}]}, "antipolar orthorhombic (Pbca)": {"search": "PET-MAD relaxed 17 starts, of which 17 kept this phase, and r²SCAN+rVV10 refined 1.", "r²SCAN+rVV10": {"a_b_c_A": [5.086, 4.872, 5.284], "angles_deg": [89.8, 90.0, 90.0], "volume_per_cation_site_A3": 32.73, "by_element": {"Sr": {"coordination": 6.2, "bond_A": 2.449, "bader_charge_e": 1.59}, "Hf": {"coordination": 6.7, "bond_A": 2.122, "bader_charge_e": 2.72}, "O": {"coordination": 3.4, "bond_A": 2.121, "bader_charge_e": -1.36}}, "mean_stress_in_the_plane_GPa": -4.2}, "r²SCAN": {"a_b_c_A": [5.101, 4.884, 5.296], "angles_deg": [89.8, 90.0, 90.0]}, "PBEsol": {"a_b_c_A": [5.083, 4.872, 5.28], "angles_deg": [89.8, 89.9, 90.0]}, "LDA": {"a_b_c_A": [5.037, 4.833, 5.237], "angles_deg": [89.8, 89.9, 90.0]}, "gap_eV": {"r²SCAN+rVV10": 4.74, "r²SCAN": 4.75, "PBEsol": 4.14, "LDA": 3.96, "HSE06": 5.89}, "last_filled_and_first_empty_levels'_shifts_from_the_polar_phase_eV": {"HSE06": [-0.15, 0.33]}, "lowest_sites_found": [{"what": "anion vacancy", "bonded_sites": ["Hf", "Hf", "Sr"], "nearest_dopant_A": 2.0}]}, "tetragonal (P4₂/nmc)": {"search": "PET-MAD relaxed 17 starts, of which 17 kept this phase, and r²SCAN+rVV10 refined 2.", "r²SCAN+rVV10": {"a_b_c_A": [5.086, 4.872, 5.247], "angles_deg": [91.0, 90.0, 90.0], "volume_per_cation_site_A3": 32.5, "by_element": {"Sr": {"coordination": 7.9, "bond_A": 2.504, "bader_charge_e": 1.59}, "Hf": {"coordination": 6.6, "bond_A": 2.114, "bader_charge_e": 2.72}, "O": {"coordination": 3.4, "bond_A": 2.116, "bader_charge_e": -1.36}}, "mean_stress_in_the_plane_GPa": -10.7, "rms_shift_from_the_pure_phase_A": 0.41, "share_of_Hf_and_Zr_with_eight_bonds_of_those_that_vacancies_allow": 0.29}, "LDA": {"a_b_c_A": [5.037, 4.833, 5.189], "angles_deg": [91.1, 90.3, 90.0]}, "gap_eV": {"r²SCAN+rVV10": 4.66, "LDA": 4.07, "HSE06": 5.83}, "last_filled_and_first_empty_levels'_shifts_from_the_polar_phase_eV": {"HSE06": [-0.01, 0.42]}, "lowest_sites_found": [{"what": "anion vacancy", "bonded_sites": ["Hf", "Hf", "Hf", "Sr"], "nearest_dopant_A": 2.1}]}, "non-polar orthorhombic (Pbcn)": {"search": "PET-MAD relaxed 17 starts, of which 17 kept this phase, and r²SCAN+rVV10 refined 2.", "r²SCAN+rVV10": {"a_b_c_A": [5.086, 4.872, 5.762], "angles_deg": [90.1, 89.9, 90.0], "volume_per_cation_site_A3": 35.69, "by_element": {"Sr": {"coordination": 5.8, "bond_A": 2.433, "bader_charge_e": 1.6}, "Hf": {"coordination": 5.7, "bond_A": 2.065, "bader_charge_e": 2.72}, "O": {"coordination": 2.8, "bond_A": 2.067, "bader_charge_e": -1.36}}, "mean_stress_in_the_plane_GPa": -6.6}, "r²SCAN": {"a_b_c_A": [5.101, 4.884, 5.809]}, "PBEsol": {"a_b_c_A": [5.083, 4.872, 5.77], "angles_deg": [90.1, 89.8, 90.0]}, "gap_eV": {"r²SCAN+rVV10": 4.16, "r²SCAN": 4.16, "PBEsol": 3.74, "HSE06": 5.25}, "last_filled_and_first_empty_levels'_shifts_from_the_polar_phase_eV": {"HSE06": [-0.25, -0.41]}, "lowest_sites_found": [{"what": "anion vacancy", "bonded_sites": ["Hf", "Hf", "Sr"], "nearest_dopant_A": 2.0}]}, "best-oriented polar": {"search": "PET-MAD relaxed 18 starts, of which 18 kept this phase, and r²SCAN+rVV10 refined 1.", "r²SCAN+rVV10": {"a_b_c_A": [5.086, 4.872, 5.3], "volume_per_cation_site_A3": 32.83, "by_element": {"Sr": {"coordination": 6.1, "bond_A": 2.429, "bader_charge_e": 1.58}, "Hf": {"coordination": 6.7, "bond_A": 2.12, "bader_charge_e": 2.72}, "O": {"coordination": 3.4, "bond_A": 2.12, "bader_charge_e": -1.36}}, "mean_stress_in_the_plane_GPa": -5.1}, "r²SCAN": {"a_b_c_A": [5.101, 4.884, 5.315]}, "PBEsol": {"a_b_c_A": [5.083, 4.872, 5.298], "angles_deg": [89.9, 90.1, 90.0]}, "LDA": {"a_b_c_A": [5.037, 4.833, 5.252], "angles_deg": [89.9, 90.1, 90.0]}, "gap_eV": {"r²SCAN+rVV10": 4.25, "r²SCAN": 4.3, "PBEsol": 3.74, "LDA": 3.69, "HSE06": 5.37}, "last_filled_and_first_empty_levels'_shifts_from_the_polar_phase_eV": {"HSE06": [-0.08, -0.12]}}}, "r²SCAN+rVV10_structure_of_the_polar_phase": {"cell_A": [[10.172, 0.0, 0.0], [0.0, 9.743, 0.0], [-0.026, 0.004, 10.344]], "fractional_positions": {"Sr": "0.9983 0.9780 0.0008", "Hf": "0.0199 0.0118 0.4963; 0.9863 0.2398 0.2461; 0.9855 0.2404 0.7484; 0.0167 0.5181 0.0013; 0.0193 0.5077 0.4976; 0.9832 0.7395 0.2581; 0.9888 0.7340 0.7313; 0.2334 0.0146 0.2519; 0.2333 0.0127 0.7508; 0.2613 0.2363 0.9985; 0.2685 0.2403 0.4996; 0.2336 0.5123 0.2490; 0.2345 0.5094 0.7521; 0.2717 0.7437 0.9991; 0.2718 0.7427 0.5010; 0.5201 0.0140 0.9993; 0.5197 0.0133 0.4995; 0.4823 0.2409 0.2489; 0.4835 0.2398 0.7496; 0.5113 0.5060 0.0013; 0.5182 0.5103 0.5021; 0.4812 0.7427 0.2526; 0.4848 0.7419 0.7503; 0.7357 0.0163 0.2471; 0.7368 0.0147 0.7460; 0.7701 0.2429 0.9987; 0.7702 0.2411 0.4985; 0.7326 0.5079 0.2535; 0.7354 0.5094 0.7554; 0.7476 0.7359 0.0119; 0.7646 0.7417 0.5033", "O": "0.1313 0.1491 0.1273; 0.1238 0.1540 0.3753; 0.1294 0.1495 0.6212; 0.1276 0.1598 0.8672; 0.0637 0.4202 0.1813; 0.1884 0.4149 0.4321; 0.0657 0.4170 0.6818; 0.1872 0.4211 0.9390; 0.1261 0.6620 0.1235; 0.1237 0.6498 0.3756; 0.1337 0.6478 0.6210; 0.1160 0.6560 0.8723; 0.0620 0.9191 0.2279; 0.1951 0.9210 0.4489; 0.0598 0.9176 0.6935; 0.1998 0.9092 0.9245; 0.3819 0.1021 0.1218; 0.3737 0.1026 0.3745; 0.3818 0.1031 0.6240; 0.3743 0.1001 0.8738; 0.3135 0.3376 0.1859; 0.4389 0.3369 0.4354; 0.3154 0.3386 0.6833; 0.4341 0.3358 0.9320; 0.3785 0.6022 0.1268; 0.3722 0.6021 0.3756; 0.3819 0.6020 0.6262; 0.3693 0.6044 0.8753; 0.3156 0.8405 0.1832; 0.4403 0.8385 0.4328; 0.3165 0.8370 0.6842; 0.4501 0.8346 0.9379; 0.6286 0.1524 0.1230; 0.6231 0.1503 0.3725; 0.6308 0.1520 0.6228; 0.6206 0.1489 0.8743; 0.5634 0.4133 0.1840; 0.6868 0.4146 0.4341; 0.5672 0.4159 0.6884; 0.6871 0.4198 0.9374; 0.6237 0.6455 0.1314; 0.6201 0.6506 0.3781; 0.6325 0.6484 0.6296; 0.6162 0.6460 0.8782; 0.5721 0.9101 0.1783; 0.6899 0.9153 0.4313; 0.5667 0.9149 0.6825; 0.7103 0.9177 0.9339; 0.8725 0.1141 0.1293; 0.8742 0.1015 0.3739; 0.8813 0.1022 0.6205; 0.8649 0.1182 0.8653; 0.8175 0.3442 0.1808; 0.9371 0.3382 0.4294; 0.8148 0.3405 0.6780; 0.9304 0.3561 0.9214; 0.8745 0.6050 0.1252; 0.8694 0.6036 0.3764; 0.8798 0.5973 0.6242; 0.8731 0.6445 0.8809; 0.8254 0.8462 0.1697; 0.9404 0.8296 0.4493; 0.8164 0.8373 0.6869"}}, "notes_on_the_results": {"doubts": ["The cell that is listed as tetragonal is so only on average. It has distorted with the cell's own period, and only 29% of the Hf and Zr that could have eight bonds keep them. An undistorted tetragonal phase would lie higher.", "In r²SCAN, the tetragonal phase distorted past our own limits for counting it as that phase. It ended 0.42 Å rms from the pure tetragonal phase, with 7 atoms over 0.7 Å from its sites, and 31% of the way to the antipolar phase.", "In PBEsol, the tetragonal phase distorted past our own limits for counting it as that phase. It ended 0.42 Å rms from the pure tetragonal phase, with 7 atoms over 0.7 Å from its sites, and 30% of the way to the antipolar phase.", "In LDA, the Pbcn phase relaxed to a structure nearer to the polar phase. It ended 0.12 Å rms from the pure polar phase, with 0 atoms over 0.7 Å from its sites, and 8% of the way to the antipolar phase."]}, "run_times": ["one phase's search with PET-MAD, and its r²SCAN+rVV10 relaxations in our DFT code, 10 runs (95 atoms): 397 to 3,605 s each on 4 vCPUs (AMD EPYC).", "tighter r²SCAN+rVV10 relaxations of the phases in our DFT code, 7 runs (95 atoms): 51 to 163 s each on 8 vCPUs (AMD EPYC, Intel Xeon).", "one phase's r²SCAN+rVV10 relaxations in our DFT code as a clamped film, with starts and steps from PET-MAD, 5 runs (95 atoms): 210 to 404 s each on 4 vCPUs (AMD EPYC).", "one phase's r²SCAN+rVV10 relaxations in our DFT code as a clamped film, with starts and steps from PET-MAD (95 atoms): 267 s on 8 vCPUs (AMD EPYC).", "r²SCAN+rVV10 single points in our DFT code, with a search for lower electronic states and Bader charges (95 atoms): 1,874 s on 8 vCPUs (AMD EPYC).", "the phases, bands and saddle relaxed again in r²SCAN, in our DFT code, with steps from PET-MAD (95 atoms): 3,047 s on 8 vCPUs (Intel Xeon).", "tighter r²SCAN relaxations of the phases in our DFT code (95 atoms): 319 s on 8 vCPUs (AMD EPYC).", "r²SCAN single points in our DFT code, with a search for lower electronic states (95 atoms): 1,077 s on 8 vCPUs (Intel Xeon).", "the phases, bands and saddle relaxed again in PBEsol, in our DFT code, with steps from PET-MAD (95 atoms): 3,017 s on 8 vCPUs (Intel Xeon).", "tighter PBEsol relaxations of the phases in our DFT code (95 atoms): 252 s on 8 vCPUs (Intel Xeon).", "PBEsol single points in our DFT code, with a search for lower electronic states (95 atoms): 212 s on 8 vCPUs (AMD EPYC).", "the phases, bands and saddle relaxed again in LDA, in our DFT code, with steps from PET-MAD (95 atoms): 3,835 s on 8 vCPUs (Intel Xeon).", "tighter LDA relaxations of the phases in our DFT code (95 atoms): 218 s on 8 vCPUs (AMD EPYC).", "LDA single points in our DFT code, with a search for lower electronic states (95 atoms): 198 s on 8 vCPUs (AMD EPYC).", "HSE06 single points in our DFT code, with a search for lower electronic states (95 atoms): 5,722 s on 16 vCPUs (Intel Xeon).", "HSE06 single points in our DFT code, with a search for lower electronic states (95 atoms): 70 s on one H100."]}